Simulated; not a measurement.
{"formula": "C13H12BrN3O4", "space_group": "Cc", "property": "electric field gradients and quadrupole couplings", "method": {"name": "r²SCAN+rVV10", "program": "dft", "known_error": "In our tests on 74 crystals, 83 quadrupole couplings of various elements lay typically 10% from the measured ones, and within 25% four times in five, though small ones can be far off."}, "notes": ["The gradients are for atoms at rest. Vzz is the tensor's principal value of largest size. A coupling is the size of eQVzz/h, for the isotope's tabulated quadrupole moment Q (Stone, IAEA, INDC(NDS)-0833, 2021). A site's number counts its element's sites in the structure's order.", "Our tests had no ²H, and no ¹⁴N in a molecule. Where water or a CH₃, NH₃ or NH₄ group turns, a measured coupling is an average, and can be far smaller.", "The remaining notes are on the crystal's structure and ground state.", "In a crystal of molecules, the gap in r²SCAN+rVV10 was typically 35 to 45% narrower than by G₀W₀ in our tests."], "caution": "Some of these results are doubtful; see the notes after them.", "values": {"sites": {"C1": {"Vzz_1e21_V_per_m2": -3.45, "asymmetry": 0.86}, "C2": {"Vzz_1e21_V_per_m2": -2.48, "asymmetry": 0.34}, "C3": {"Vzz_1e21_V_per_m2": 2.11, "asymmetry": 0.86}, "C4": {"Vzz_1e21_V_per_m2": 2.9, "asymmetry": 0.2}, "C5": {"Vzz_1e21_V_per_m2": 2.9, "asymmetry": 0.28}, "C6": {"Vzz_1e21_V_per_m2": -3.44, "asymmetry": 0.59}, "C7": {"Vzz_1e21_V_per_m2": 3.11, "asymmetry": 0.09}, "C8": {"Vzz_1e21_V_per_m2": 4.65, "asymmetry": 0.19}, "C9": {"Vzz_1e21_V_per_m2": 3.98, "asymmetry": 0.4}, "C10": {"Vzz_1e21_V_per_m2": 2.79, "asymmetry": 0.16}, "C11": {"Vzz_1e21_V_per_m2": 3.22, "asymmetry": 0.13}, "C12": {"Vzz_1e21_V_per_m2": 2.03, "asymmetry": 0.79}, "C13": {"Vzz_1e21_V_per_m2": 1.25, "asymmetry": 0.48}, "H1": {"Vzz_1e21_V_per_m2": 2.76, "asymmetry": 0.05, "isotope": "2H", "quadrupole_coupling_size_MHz": 0.191, "highest_NQR_line_MHz": 0.145}, "H2": {"Vzz_1e21_V_per_m2": 2.91, "asymmetry": 0.07, "isotope": "2H", "quadrupole_coupling_size_MHz": 0.201, "highest_NQR_line_MHz": 0.154}, "H3": {"Vzz_1e21_V_per_m2": 2.89, "asymmetry": 0.05, "isotope": "2H", "quadrupole_coupling_size_MHz": 0.199, "highest_NQR_line_MHz": 0.152}, "H4": {"Vzz_1e21_V_per_m2": 2.63, "asymmetry": 0.09, "isotope": "2H", "quadrupole_coupling_size_MHz": 0.182, "highest_NQR_line_MHz": 0.14}, "H5": {"Vzz_1e21_V_per_m2": 2.68, "asymmetry": 0.08, "isotope": "2H", "quadrupole_coupling_size_MHz": 0.185, "highest_NQR_line_MHz": 0.143}, "H6": {"Vzz_1e21_V_per_m2": 2.68, "asymmetry": 0.09, "isotope": "2H", "quadrupole_coupling_size_MHz": 0.185, "highest_NQR_line_MHz": 0.143}, "H7": {"Vzz_1e21_V_per_m2": 2.68, "asymmetry": 0.07, "isotope": "2H", "quadrupole_coupling_size_MHz": 0.185, "highest_NQR_line_MHz": 0.142}, "H8": {"Vzz_1e21_V_per_m2": 2.92, "asymmetry": 0.06, "isotope": "2H", "quadrupole_coupling_size_MHz": 0.202, "highest_NQR_line_MHz": 0.154}, "H9": {"Vzz_1e21_V_per_m2": 2.82, "asymmetry": 0.03, "isotope": "2H", "quadrupole_coupling_size_MHz": 0.195, "highest_NQR_line_MHz": 0.147}, "H10": {"Vzz_1e21_V_per_m2": 2.87, "asymmetry": 0.04, "isotope": "2H", "quadrupole_coupling_size_MHz": 0.198, "highest_NQR_line_MHz": 0.151}, "H11": {"Vzz_1e21_V_per_m2": 2.72, "asymmetry": 0.03, "isotope": "2H", "quadrupole_coupling_size_MHz": 0.188, "highest_NQR_line_MHz": 0.143}, "H12": {"Vzz_1e21_V_per_m2": 2.91, "asymmetry": 0.06, "isotope": "2H", "quadrupole_coupling_size_MHz": 0.201, "highest_NQR_line_MHz": 0.154}, "O1": {"Vzz_1e21_V_per_m2": 15.7, "asymmetry": 0.37, "isotope": "17O", "quadrupole_coupling_size_MHz": 9.74, "highest_NQR_line_MHz": 2.85}, "O2": {"Vzz_1e21_V_per_m2": -14.8, "asymmetry": 0.01, "isotope": "17O", "quadrupole_coupling_size_MHz": 9.18, "highest_NQR_line_MHz": 2.75}, "O3": {"Vzz_1e21_V_per_m2": -21.0, "asymmetry": 0.89, "isotope": "17O", "quadrupole_coupling_size_MHz": 13.0, "highest_NQR_line_MHz": 3.49}, "O4": {"Vzz_1e21_V_per_m2": -21.7, "asymmetry": 0.78, "isotope": "17O", "quadrupole_coupling_size_MHz": 13.5, "highest_NQR_line_MHz": 3.69}, "N1": {"Vzz_1e21_V_per_m2": -5.7, "asymmetry": 0.25, "isotope": "14N", "quadrupole_coupling_size_MHz": 2.82, "highest_NQR_line_MHz": 2.29}, "N2": {"Vzz_1e21_V_per_m2": -1.46, "asymmetry": 0.82, "isotope": "14N", "quadrupole_coupling_size_MHz": 0.724, "highest_NQR_line_MHz": 0.691}, "N3": {"Vzz_1e21_V_per_m2": -7.97, "asymmetry": 0.06, "isotope": "14N", "quadrupole_coupling_size_MHz": 3.94, "highest_NQR_line_MHz": 3.01}, "Br": {"Vzz_1e21_V_per_m2": 74.6, "asymmetry": 0.07, "Vzz_axis": "towards a neighbouring C", "isotope": "79Br", "quadrupole_coupling_size_MHz": 557, "highest_NQR_line_MHz": 279}}}, "structure": {"cell": {"a": 11.81, "b": 19.608, "c": 7.095, "beta": 125.19}, "sites": [["C", "4a", 0, 0.019, 0], ["C", "4a", 0.0059, 0.2059, 0.4541], ["C", "4a", 0.0221, 0.2399, 0.1825], ["C", "4a", 0.0829, 0.4627, 0.2919], ["C", "4a", 0.1336, 0.1978, 0.3237], ["C", "4a", 0.1394, 0.4736, 0.81], ["C", "4a", 0.1651, 0.4051, 0.3457], ["C", "4a", 0.1866, 0.0573, 0.6255], ["C", "4a", 0.2156, 0.1317, 0.6927], ["C", "4a", 0.2749, 0.466, 0.8797], ["C", "4a", 0.3003, 0.4112, 0.4123], ["C", "4a", 0.3554, 0.4757, 0.4295], ["C", "4a", 0.4597, 0.2993, 0.1079], ["H", "4a", 0.019, 0.2365, 0.7515], ["H", "4a", -0.003, 0.2663, 0.0294], ["H", "4a", 0.1216, 0.3553, 0.3336], ["H", "4a", 0.201, 0.1427, 0.828], ["H", "4a", 0.1976, 0.0453, 0.4867], ["H", "4a", 0.2564, 0.0248, 0.774], ["H", "4a", 0.3213, 0.1446, 0.7557], ["H", "4a", 0.3165, 0.416, 0.8904], ["H", "4a", 0.3509, 0.2851, 0.0125], ["H", "4a", 0.3643, 0.3665, 0.4512], ["H", "4a", 0.4756, 0.3498, 0.1831], ["H", "4a", 0.4767, 0.0423, 0.7368], ["O", "4a", 0.0455, 0.0456, 0.5473], ["O", "4a", 0.0709, 0.0666, 0.0168], ["O", "4a", 0.2448, 0.2094, 0.1532], ["O", "4a", 0.3224, 0.1342, 0.4267], ["N", "4a", 0.1222, 0.176, 0.4972], ["N", "4a", 0.2396, 0.179, 0.3011], ["N", "4a", 0.4431, 0.2558, 0.7634], ["Br", "4a", 0.0275, 0.3949, 0.7355]], "relaxed_in": "r²SCAN+rVV10", "starting_structure": "a measured one from the Crystallography Open Database"}, "ground_state": {"method": "r²SCAN+rVV10", "program": "dft", "energy_above_hull_meV_per_atom": 363, "magnetic_order": "none"}, "notes_on_the_results": {"notes": ["Among the atoms of Br, Vzz lies along 2 different directions.", "By Löwdin's projections, Br's p orbital along the axis of Vzz holds 1.20 electrons, and the two across it 1.94 each on average. These counts move charge from anions to cations, so they compare only between sites with like neighbours, and to about 0.03 electron. In our tests such counts followed large changes of a gradient, but not always those of about 10%.", "Where the asymmetry is near 1, Vzz's sign and axis say little."]}, "run_times": {"this_property": ["r²SCAN+rVV10 single point with electric field gradients (66 atoms, 60 k-points): 54 s on 16 vCPUs (Intel Xeon).", "r²SCAN+rVV10 single point (66 atoms, 60 k-points): 71 s on 16 vCPUs (Intel Xeon).", "Together these used 33 vCPU-minutes."]}}